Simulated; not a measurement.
{"formula": "Cu3NiCr8S16", "space_group": "R3m", "property": "relaxed structure and formation energy", "method": {"name": "r²SCAN", "program": "dft", "known_error": "On magnetic metals in our tests, it missed measured formation enthalpies by 0.08 eV per atom and volumes by 2% on average. Its competing phases and elements may have used one too. Put on one zero, their energies agreed within 0.13 meV per atom in nine of ten, but about one magnetic run in fifty ended in another state."}, "notes": ["A learned potential took the relaxation's first steps, and DFT finished it. No distortion of lower symmetry was looked for, except any that an order of spins or orbitals brings, so the crystal may be unstable against one.", "The hull is built from a list of measured and predicted phases of these elements, in the same method. Most of those were relaxed by a learned potential and then loosely by DFT, which in a few left the potential's cell as it was.", "In our tests the cohesive energies of 22 transition metals missed by 0.4 eV per atom on average, and a compound carries its elements' errors in proportion.", "The states at the Fermi level are averaged over about 0.1 eV.", "A label such as Cu1 counts that element's sites, in the structure's order.", "Our list of phases has no other structure of this formula, so none was compared.", "The relaxed crystal is itself among the listed phases, one from the Materials Project.", "Without a U, r²SCAN can turn an insulating sulfide or selenide with moments into a metal, as r²SCAN did GaV₄S₈ in our tests, though most such metals had no gap in HSE06 either.", "r²SCAN can give a metal moments that are too large, or that the real one lacks, and can choose the wrong order."], "values": {"formation_energy_eV_per_atom": -0.894, "energy_above_hull_meV_per_atom": 2, "cohesive_energy_eV_per_atom": 4.16, "band_gap_eV": 0.0, "states_at_fermi_level_per_eV_per_atom": 0.36, "unenhanced_sommerfeld_coefficient_mJ_per_K2_per_mol_of_atoms": 0.86, "density_g_per_cm3": 4.12, "volume_Å3_per_atom": 16.96, "magnetic_order": "ferrimagnetic", "kind_of_order_is_decided_in_this_method": true, "net_moment_μB_per_formula_unit": 19.44, "dimensions_of_bonding": 3, "is_polar": true, "nearest_neighbours_Å": {"Ni–S": 2.22, "Cu–S": 2.25, "Cr–S": 2.37}, "neighbours": {"Cu1, Cu2 and Cu3": "4 S at 2.25 to 2.26 Å [CuS₄ tetrahedron]", "Ni": "4 S (1 at 2.22 and 3 at 2.23 Å) [NiS₄ tetrahedron]", "Cr1, Cr2, Cr3 and Cr4": "6 S at 2.37 to 2.41 Å [CrS₆ octahedron, angles 86 to 94°]", "S1, S2, S4, S5, S7 and S8": "1 Cu at 2.25 to 2.26 Å and 3 Cr at 2.37 to 2.39 Å", "S3 and S6": "1 Ni at 2.22 to 2.23 Å and 3 Cr at 2.41 Å"}, "shortest_distances_of_other_pairs_Å": {"Cr–Cr": 3.46}, "lowest_mixture_of_other_formulas": [{"formula": "CuCr2S4", "space_group": "Fd-3m", "share_of_atoms": 0.5, "formation_energy_eV_per_atom": -0.89, "structure_is_from": "the Materials Project"}, {"formula": "CuNiCr4S8", "space_group": "F-43m", "share_of_atoms": 0.5, "formation_energy_eV_per_atom": -0.9, "structure_is_from": "our own calculations"}], "energy_above_that_mixture_meV_per_atom": 2}, "structure": {"cell": {"a": 6.949, "c": 34.074}, "sites": [["Cu", "3a", 0, 0, 0], ["Cu", "3a", 0, 0, 0.125], ["Cu", "3a", 0, 0, 0.4999], ["Ni", "3a", 0, 0, 0.625], ["Cr", "3a", 0, 0, 0.313], ["Cr", "3a", 0, 0, 0.8125], ["Cr", "9b", 0.1661, 0.8339, 0.3957], ["Cr", "9b", 0.1658, 0.8342, 0.8957], ["S", "3a", 0, 0, 0.1913], ["S", "3a", 0, 0, 0.4337], ["S", "3a", 0, 0, 0.6902], ["S", "3a", 0, 0, 0.9338], ["S", "9b", 0.1568, 0.8432, 0.7694], ["S", "9b", 0.1587, 0.8413, 0.2699], ["S", "9b", 0.1765, 0.8235, 0.5221], ["S", "9b", 0.1766, 0.8234, 0.0219]], "relaxed_in": "r²SCAN", "before_relaxation": {"source": "a calculated one from the Materials Project", "space_group": "R3m", "cell": {"a": 6.946, "c": 34.069}, "sites": [["Cu", "3a", 0, 0, 0], ["Cu", "3a", 0, 0, 0.1247], ["Cu", "3a", 0, 0, 0.4998], ["Ni", "3a", 0, 0, 0.6248], ["Cr", "3a", 0, 0, 0.3127], ["Cr", "3a", 0, 0, 0.8124], ["Cr", "9b", 0.1661, 0.8339, 0.3955], ["Cr", "9b", 0.1658, 0.8342, 0.8956], ["S", "3a", 0, 0, 0.1912], ["S", "3a", 0, 0, 0.4336], ["S", "3a", 0, 0, 0.69], ["S", "3a", 0, 0, 0.9337], ["S", "9b", 0.1567, 0.8433, 0.7692], ["S", "9b", 0.1588, 0.8412, 0.2698], ["S", "9b", 0.1765, 0.8235, 0.522], ["S", "9b", 0.1766, 0.8234, 0.0217]]}}, "notes_on_the_results": {"notes": ["Through its 4 S, each Cu shares corners with 12 Cr. Through its 4 S, Ni shares corners with 12 Cr. Through its 6 S, each Cr shares edges with 6 Cr, and corners with 3 to 6 Cu and 0 to 3 Ni.", "The formation energy is relative to fcc Cu, ferromagnetic fcc Ni, antiferromagnetic bcc Cr and orthorhombic S₈."]}, "run_times": {"relaxation_and_ground_state": ["The learned potential PET-OMat, first guess at the structure, which DFT may not use (28 atoms): 8 s on 4 vCPUs (Intel Xeon).", "r²SCAN single point (28 atoms, 25 k-points, spin-polarised): 8.6 min on 4 vCPUs (AMD EPYC).", "r²SCAN single point, 4 runs (spin-polarised, light settings): from 57 s to 4.5 min (both of those: 28 atoms, 64 k-points) on 16 vCPUs (AMD EPYC), summing to 10 min.", "r²SCAN relaxation (28 atoms, 108 k-points, spin-polarised, 5 steps): 75 s on 16 vCPUs (AMD EPYC).", "r²SCAN single point (28 atoms, 64 k-points, light settings): 25 s on 4 vCPUs (AMD EPYC).", "r²SCAN single point, 63 runs (spin-polarised): from 17 s (28 atoms, 64 k-points, light settings) to 66 s (28 atoms, 196 k-points) on 16 vCPUs (AMD EPYC), summing to 39 min.", "r²SCAN single point with band energies, 2 runs (28 atoms, 196 k-points, spin-polarised): 60 s (bands at 3 k-points) and 2.5 min (bands at 68 k-points) on 16 vCPUs (AMD EPYC).", "Together these used 15 vCPU-hours."]}}